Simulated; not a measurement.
{"formula": "ScPd3Sn2", "space_group": "Cmmm", "property": "relaxed structure and formation energy", "method": {"name": "r²SCAN", "program": "dft", "known_error": "On alloys and other crystals with few anions or none in our tests, it missed measured formation enthalpies by 0.05 eV per atom and volumes by 1.5% on average. Its competing phases and elements may have used any of our builds. Put on one zero, their energies agreed within 0.13 meV per atom in nine of ten, but about one magnetic run in fifty ended in another state."}, "notes": ["A learned potential took the relaxation's first steps, and DFT finished it. No distortion of lower symmetry was looked for, except any that an order of spins or orbitals brings, so the crystal may be unstable against one.", "The values with spin–orbit coupling rest on a further run, with no atom moved. All the others leave it out.", "The hull is built from a list of measured and predicted phases of these elements, in the same method. Most of those were relaxed by a learned potential and then loosely by DFT, which in a few left the potential's cell as it was.", "In our tests the cohesive energies of 22 transition metals missed by 0.4 eV per atom on average, and a compound carries its elements' errors in proportion.", "The states at the Fermi level are averaged over about 0.1 eV.", "A label such as Pd1 counts that element's sites, in the structure's order.", "The formation energy is relative to hcp Sc (ferromagnetic in r²SCAN, unlike the real metal; the moments lower that metal by about 40 meV per Sc atom), fcc Pd (ferromagnetic in r²SCAN, unlike the real metal; the moments lower that metal by about 10 meV per Pd atom) and grey Sn.", "Our list of phases has no other structure of this formula, so none was compared.", "r²SCAN puts grey tin, the reference for Sn, about 0.1 eV per atom too far below white tin, the metal (against the real difference in Mehl et al., arXiv:2010.07168). So a metal's formation energy can be about 0.1 eV too high for each Sn atom, as our fit to measured intermetallics also finds, with a wide scatter. That changes its energy above the hull only where elemental Sn is a competing phase."], "values": {"formation_energy_eV_per_atom": -0.636, "energy_above_hull_meV_per_atom": 124, "cohesive_energy_eV_per_atom": 4.44, "band_gap_eV": 0.0, "states_at_fermi_level_per_eV_per_atom": 0.4, "unenhanced_sommerfeld_coefficient_mJ_per_K2_per_mol_of_atoms": 0.94, "density_g_per_cm3": 9.21, "volume_Å3_per_atom": 18.08, "magnetic_order": "none", "formation_energy_with_spin_orbit_eV_per_atom": -0.629, "band_gap_with_spin_orbit_eV": 0.0, "states_at_fermi_level_with_spin_orbit_per_eV_per_atom": 0.4, "dimensions_of_bonding": 3, "is_polar": false, "nearest_neighbours_Å": {"Sc–Pd": 2.77, "Pd–Sn": 2.83}, "neighbours": {"Sc": "8 Pd (4 at 2.77 and 4 at 2.81 Å), 4 Sn (2 at 3.23 and 2 at 3.31 Å) and 2 Sc at 3.43 Å", "Pd1": "2 Sc at 2.77 Å, 6 Sn (2 at 2.83 and 4 at 2.91 Å) and 6 Pd (1 at 3.09, 1 at 3.36 and 4 at 3.41 Å)", "Pd2": "3 Sc (1 at 2.77 and 2 at 2.81 Å), 5 Sn at 2.84 to 2.99 Å and 3 Pd (1 at 3.00 and 2 at 3.23 Å)", "Sn1": "8 Pd (4 at 2.83 and 4 at 2.87 Å), 2 Sn at 3.23 Å and 4 Sc at 3.31 Å", "Sn2": "8 Pd (4 at 2.91 and 4 at 2.99 Å) and 6 Sn (2 at 3.23 and 4 at 3.36 Å)", "Sn3": "8 Pd (2 at 2.84, 2 at 2.91 and 4 at 2.94 Å), 2 Sc at 3.23 Å and 4 Sn (2 at 3.32 and 2 at 3.36 Å)"}, "lowest_mixture_of_other_formulas": [{"formula": "ScPd2Sn", "space_group": "Fm-3m", "share_of_atoms": 0.667, "formation_energy_eV_per_atom": -0.888, "structure_is_from": "the Materials Project"}, {"formula": "PdSn", "space_group": "Pnma", "share_of_atoms": 0.333, "formation_energy_eV_per_atom": -0.503, "structure_is_from": "the Materials Project"}], "energy_above_that_mixture_meV_per_atom": 124}, "structure": {"cell": {"a": 4.748, "b": 14.157, "c": 6.456}, "sites": [["Sc", "4i", 0, 0.1625, 0], ["Pd", "4k", 0, 0, 0.2396], ["Pd", "8n", 0, 0.3273, 0.2322], ["Sn", "2b", 0.5, 0, 0], ["Sn", "2c", 0.5, 0, 0.5], ["Sn", "4j", 0, 0.1682, 0.5]], "relaxed_in": "r²SCAN", "before_relaxation": {"source": "a calculated one from the Alexandria database", "space_group": "Cmmm", "cell": {"a": 4.787, "b": 14.208, "c": 6.528}, "sites": [["Sc", "4i", 0, 0.163, 0], ["Pd", "4k", 0, 0, 0.2387], ["Pd", "8n", 0, 0.3279, 0.2313], ["Sn", "2b", 0.5, 0, 0], ["Sn", "2c", 0.5, 0, 0.5], ["Sn", "4j", 0, 0.168, 0.5]]}}, "notes_on_the_results": {"notes": ["No lower state came from starting with parallel or opposed spins."]}, "run_times": {"relaxation_and_ground_state": ["The learned potential PET-MAD, first guess at the structure, which DFT may not use (12 atoms): 9 s on 4 vCPUs (AMD EPYC).", "r²SCAN single point, 8 runs (12 atoms): from 9 s (48 k-points, spin-polarised) to 46 s (144 k-points, spin-polarised, light settings) on 4 vCPUs, summing to 3.0 min.", "r²SCAN single point, 5 runs: from 8 s (12 atoms, 432 k-points) to 29 s (24 atoms, 96 k-points, spin-polarised, light settings) on 16 vCPUs, summing to 87 s.", "r²SCAN relaxation, 2 runs (12 atoms): 11 s (432 k-points, 5 steps) and 20 s (200 k-points, 6 steps) on 16 vCPUs.", "r²SCAN single point with band energies (12 atoms, 192 k-points, bands at 188 k-points): 24 s on 16 vCPUs (Intel Xeon).", "r²SCAN single point with density of states (12 atoms, 96 k-points, 768-point k-mesh for the density of states): 20 s on 16 vCPUs (Intel Xeon).", "r²SCAN+SOC single point with density of states (12 atoms, 96 k-points, 768-point k-mesh for the density of states): 40 s on 16 vCPUs (AMD EPYC).", "Together these used 67 vCPU-minutes."]}}